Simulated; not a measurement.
{"material": "amorphous Ge₄₁As₂₅Se₃₄", "family": "selector and phase-change alloys", "design": {"base": "Ge", "second": "As", "second_percent": 25, "third": "Se", "third_percent": 34, "fourth": null, "fourth_percent": 0}, "nominal_atomic_percent": {"As": 25.0, "Ge": 41.0, "Se": 34.0}, "method": "One cell of this glass, which learned potentials quenched from the melt and DFT then relaxed. One cell's values scatter about the glass's. The melts were cooled under a load, which was chosen to bring six trial glasses near their measured densities. So fast a quench leaves more disorder than a real glass has, and the composition may really crystallise or unmix. VASP then calculated the cells in r²SCAN+rVV10 at one k-point, without spin. A learned potential proposes how the ions follow a strain or a field, and directions in which it slides are pinned. That can leave one cell's modulus a fifth too high. The moduli are Voigt's averages, an upper bound. Neighbours are counted within 0.4 Å of the sum of their covalent radii but not across four-membered rings, and their means are over the atoms. The mean bond length averages each kind of bond's median. The formation energy is from the elements' crystals and molecules, with no correction. The electrons' responses are plain r²SCAN's. The spectrum is of independent electrons on a finer mesh, with the empty bands raised by HSE06's shift. Tauc's line is fitted where α is 100,000 to 400,000 per cm. The index is at 1550 nm, from that spectrum alone. The index leaves out the defects' absorption, below the Tauc gap or under 0.25 eV in r²SCAN. A nearly gapless cell's index can be a fifth from the others'.", "check_against_measurements": {"summary": "Against measurements on chalcogenide films and glasses, this method's mean error, and its root-mean-square error in a change, were: density 3% low and 4% (32 cases, and 1 with no value); Young's modulus 14% low and 20% (32 cases); index 7% high and 11% (18 cases); dielectric constant κ 4% high and 24% (8 cases, and 2 with no value); Tauc gap 22% low and 29% (27 cases). Over amorphous materials of all sorts, they were 1% high and 2% for 50 bond lengths, and 1% high and 13% for 53 coordination numbers. Between like materials the Tauc gap did no better than predicting no change. There were too few cases to judge dielectric constant κ. No formation energy or thermal conductivity was compared.", "properties": {"density": {"bar": "met", "least_change_taken_as_resolved": "10%"}, "Young's modulus": {"bar": "missed, with an error in a change of 20%, against a bar of 13% and 44% for predicting no change", "least_change_taken_as_resolved": "22%"}, "refractive index": {"bar": "missed, with an error in a change of 11%, against a bar of 3.5% and 22% for predicting no change", "least_change_taken_as_resolved": "13%"}, "mean bond length": {"bar": "missed, with an error in a change of 2.7% among films, against a bar of 2% and 22% for predicting no change", "least_change_taken_as_resolved": "4%"}, "mean coordination number": {"bar": "missed, with an error in a change of 13% (15% among films), against a bar of 10% and 69% for predicting no change", "least_change_taken_as_resolved": "17%"}}, "failed": {"Tauc gap, between like materials": "an error in a change of 29%, against a bar of 9% and 24% for predicting no change"}}, "atoms_in_the_cell": {"As": 24, "Ge": 40, "Se": 33}, "density_g_per_cm3": 4.849, "youngs_modulus_gpa": 37.918, "mean_coordination": 3.113, "mean_bond_length_angstrom": 2.465, "formation_energy_ev_per_atom": -0.048, "static_dielectric_constant": 18.058, "refractive_index": 3.92, "tauc_gap_ev": 0.744, "bulk_modulus_gpa": 27.739, "shear_modulus_gpa": 14.903, "electronic_dielectric_constant": 12.631, "hse06_gap_between_levels_at_gamma_ev": 0.97, "failures": [], "structure_from_the_learned_potential": {"cubic_cell_side_angstrom": 13.591, "positions_angstrom": {"As": [[3.183, 7.779, 12.993], [2.996, 4.679, 0.534], [2.233, 13.471, 9.349], [2.01, 9.921, 13.299], [12.333, 0.088, 0.743], [8.871, 3.245, 10.559], [12.293, 4.653, 3.968], [0.055, 2.122, 1.404], [8.336, 13.35, 8.056], [3.499, 1.901, 10.076], [4.106, 2.451, 0.419], [9.086, 2.092, 5.434], [5.94, 8.467, 2.374], [3.893, 9.455, 3.308], [9.643, 6.201, 1.82], [12.339, 3.766, 0.125], [8.708, 5.896, 13.125], [13.457, 12.812, 2.78], [8.933, 7.792, 7.616], [5.426, 8.608, 12.36], [3.82, 10.598, 7.064], [7.658, 7.241, 9.657], [12.178, 5.697, 1.705], [5.605, 0.907, 10.978]], "Ge": [[5.16, 11.916, 11.775], [0.198, 6.713, 4.835], [2.141, 7.189, 10.812], [9.184, 12.265, 10.124], [12.684, 8.996, 4.509], [12.787, 2.188, 3.697], [1.521, 4.363, 2.527], [5.189, 13.355, 4.201], [2.013, 12.888, 1.596], [4.779, 6.278, 1.781], [8.842, 6.595, 5.405], [2.379, 1.879, 12.294], [1.175, 1.735, 5.131], [10.249, 1.226, 7.469], [6.256, 6.343, 13.262], [4.997, 10.959, 4.895], [3.899, 5.44, 5.516], [3.356, 13.031, 7.172], [10.712, 10.824, 0.73], [8.818, 12.485, 13.423], [10.669, 0.921, 3.964], [1.029, 4.024, 12.671], [3.537, 10.965, 1.361], [6.293, 2.677, 12.679], [6.584, 7.144, 4.373], [8.42, 11.525, 3.611], [13.104, 8.113, 8.095], [12.461, 10.58, 11.432], [12.63, 10.511, 2.403], [3.714, 0.903, 2.431], [9.425, 8.015, 11.694], [9.916, 4.356, 4.775], [5.469, 8.407, 9.853], [0.335, 1.259, 8.442], [10.845, 3.022, 9.056], [11.013, 6.806, 8.529], [7.181, 4.846, 9.691], [10.118, 10.202, 6.826], [7.328, 1.654, 9.32], [8.959, 3.285, 13.163]], "Se": [[1.27, 3.01, 7.111], [5.714, 4.907, 3.77], [7.577, 11.061, 11.478], [8.821, 4.105, 2.595], [5.42, 12.283, 0.616], [0.613, 9.081, 10.038], [7.299, 10.355, 5.347], [5.439, 4.731, 11.481], [8.685, 9.975, 1.805], [10.574, 12.119, 4.546], [3.727, 7.034, 9.045], [11.525, 8.894, 13.055], [1.75, 13.004, 5.361], [11.444, 4.716, 7.473], [10.597, 10.362, 9.655], [10.181, 0.838, 1.608], [10.155, 0.151, 11.654], [12.806, 10.103, 6.738], [5.643, 10.536, 8.652], [1.007, 5.13, 10.532], [12.293, 0.02, 7.133], [1.125, 6.736, 7.042], [7.36, 0.024, 3.215], [5.136, 7.517, 6.2], [11.011, 6.312, 10.796], [12.756, 2.263, 10.286], [2.343, 6.485, 3.653], [3.002, 2.775, 3.909], [5.106, 0.87, 6.338], [10.272, 8.508, 4.673], [0.806, 9.047, 1.612], [6.404, 3.449, 7.933], [1.684, 13.223, 12.791]]}}, "structure_relaxed_by_dft": {"cubic_cell_side_angstrom": 13.578, "positions_angstrom": {"As": [[3.375, 7.707, 12.952], [3.074, 4.47, 0.704], [2.271, 13.056, 9.337], [2.291, 9.878, 13.096], [11.948, 13.502, 0.896], [8.542, 3.105, 10.55], [12.373, 4.746, 3.98], [0.21, 2.118, 1.631], [8.319, 13.514, 7.851], [3.33, 1.641, 9.986], [3.82, 2.162, 0.448], [9.189, 2.415, 5.68], [6.42, 8.401, 2.379], [4.255, 9.318, 3.191], [9.655, 6.246, 1.506], [12.407, 3.612, 0.268], [8.624, 5.441, 12.922], [13.187, 12.286, 2.624], [9.409, 8.179, 7.462], [5.622, 8.394, 12.289], [3.878, 10.36, 6.93], [7.633, 6.825, 9.24], [12.239, 5.679, 1.673], [5.386, 0.74, 11.006]], "Ge": [[5.007, 11.816, 11.755], [0.304, 6.715, 4.986], [2.24, 7.121, 10.825], [9.031, 12.228, 9.814], [12.859, 8.945, 4.392], [12.812, 2.245, 3.833], [1.486, 4.209, 2.58], [5.116, 13.316, 4.219], [1.846, 12.711, 1.654], [4.845, 6.421, 1.853], [9.209, 6.963, 5.347], [1.929, 1.686, 12.08], [1.144, 1.598, 5.263], [10.323, 1.542, 7.821], [6.266, 6.109, 13.318], [5.136, 10.902, 4.841], [3.904, 5.554, 5.528], [3.266, 12.76, 7.11], [10.077, 11.966, 0.478], [8.479, 13.359, 12.77], [10.633, 1.201, 4.155], [1.118, 3.99, 12.803], [3.596, 10.901, 1.37], [5.988, 2.436, 12.817], [6.832, 7.078, 4.425], [8.432, 11.945, 3.717], [13.394, 8.035, 8.217], [12.246, 11.721, 11.024], [12.452, 9.982, 1.749], [3.534, 0.814, 2.526], [8.884, 7.539, 11.428], [10.034, 4.644, 4.929], [5.624, 8.152, 9.788], [0.384, 0.902, 8.598], [11.038, 3.395, 9.586], [11.212, 6.919, 8.521], [6.774, 4.673, 9.932], [10.527, 10.412, 7.014], [7.094, 1.531, 9.328], [8.557, 2.796, 13.04]], "Se": [[1.25, 2.738, 7.317], [5.762, 4.942, 3.779], [7.591, 11.281, 11.522], [8.844, 4.39, 2.72], [5.354, 12.36, 0.571], [0.862, 9.002, 10.143], [7.439, 10.585, 5.398], [5.08, 4.517, 11.731], [8.695, 10.561, 1.833], [10.564, 12.453, 4.665], [3.844, 6.761, 9.105], [11.314, 10.257, 12.837], [1.613, 12.815, 5.33], [11.41, 4.778, 7.519], [10.484, 10.336, 9.559], [10.165, 1.355, 1.832], [10.448, 0.085, 11.144], [13.043, 9.936, 6.749], [5.584, 10.376, 8.672], [1.022, 5.062, 10.644], [12.133, 13.499, 7.413], [1.24, 6.453, 7.149], [7.228, 0.381, 3.325], [5.342, 7.516, 6.201], [11.087, 6.598, 10.845], [13.293, 1.805, 10.657], [2.33, 6.588, 3.74], [2.963, 2.708, 4.034], [4.9, 0.775, 6.398], [10.546, 8.268, 3.862], [0.856, 8.729, 1.08], [6.03, 3.31, 8.102], [1.484, 13.008, 12.836]]}}, "run_times": ["melt and quench on a learned NEP in LAMMPS, and an anneal on PET-MAD-S 1.6, 6 runs (97 to 103 atoms): 805 to 1,254 s each on 4 vCPUs (AMD EPYC, Intel Xeon).", "r²SCAN+rVV10 relaxation in VASP, 6 runs (97 to 103 atoms): 461 to 1,776 s each on 16 vCPUs (AMD EPYC, Intel Xeon).", "r²SCAN response to a field in VASP, 4 runs (97 to 103 atoms): 1,574 to 2,374 s each on 16 vCPUs (AMD EPYC, Intel Xeon).", "r²SCAN+rVV10 force constants in VASP, 4 runs (97 to 103 atoms): 390 to 998 s each on 16 vCPUs (AMD EPYC, Intel Xeon).", "r²SCAN+rVV10 elastic constants in VASP, 6 runs (97 to 103 atoms): 551 to 1,034 s each on 16 vCPUs (AMD EPYC, Intel Xeon).", "HSE06 levels in VASP, 4 runs (97 to 103 atoms): 134 to 203 s each on 16 vCPUs (AMD EPYC, Intel Xeon).", "r²SCAN optical spectrum in VASP, 4 runs (97 to 103 atoms): 372 to 501 s each on 16 vCPUs (AMD EPYC)."]}